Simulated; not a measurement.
{"formula": "La4MnOSe6", "space_group": "P6_3mc", "property": "spontaneous polarisation and its reversal", "method": {"name": "r²SCAN, by the Berry phase along a path from a relaxed non-polar structure, at 0 K", "program": "The DFT code, with our own scripts for that structure, the path, the branch and the barrier", "known_error": "In our tests on 22 ferroelectric phases, the polarisation at 0 K was typically 28% from the one measured at finite temperature and usually too high, by half or more in all five with barriers under 5 meV per atom. At worst it was 6.6 times the measured one in SrBi₂Ta₂O₉ and 3.5 times in Sn₂P₂S₆, or 1.9 and 2.3 times other published values, which we took up only after seeing those misses. No measurement tests the barrier or the field."}, "notes": ["The polarisation by this route is the change from the reference, a non-polar structure halfway to the reversed crystal, on the one branch that the Berry phase follows over 7 points of a path from there to the crystal, which are interpolated and not relaxed. It is the charge that this route carries, and one that moves other atoms, or turns whole molecules, can give another size or the opposite sign.", "The reference was relaxed with its symmetry held, and is given with its own axes, origin and order of sites.", "The shifts of the crystal's sites run from the reference to the crystal, and are measured from the mean of the O atoms.", "The reference is the top of the path. Another route could be easier.", "The ideal field comes from the path's steepest slope of the energy against the polarisation, with the whole crystal turning over at once. Real crystals switch at far lower fields, by moving the walls between domains, if they don't break down first.", "Of six far references that were found, DFT was given only the two that a learned potential, PET-OMat, chose after relaxing each itself. No value here is the potential's.", "The remaining notes are on the crystal's structure and ground state.", "r²SCAN can choose the wrong magnetic order, or give one to a crystal that really has none."], "caution": "Some of these results are doubtful; see the notes after them.", "values": {"spontaneous_polarisation_μC_per_cm2": null, "switching_barrier_upper_bound_meV_per_atom": 138, "polar_well_depth_upper_bound_meV_per_atom": 138, "ideal_switching_field_upper_bound_MV_per_cm": 99.4, "polarisation_by_this_route_μC_per_cm2": 15.4, "its_components_along_the_axes_μC_per_cm2": {"c": -15.4}, "quanta_between_branches_μC_per_cm2": {"c": 19.2}, "shifts_along_the_polarisation_Å": {"La1": -1.17, "La2": -0.83, "Mn": -1.37, "O": 0.0, "Se1": -1.56, "Se2": -1.08}, "reference_band_gap_eV": 0.81, "reference_energy_above_the_crystal_meV_per_atom": 138, "reference_structure": {"space_group": "P6_3/mmc", "cell": {"a": 9.765, "c": 7.198}, "sites": [["La", "2c", "1/3", "2/3", 0.25], ["La", "6h", 0.8006, 0.6012, 0.25], ["Mn", "2a", 0, 0, 0], ["O", "2d", "1/3", "2/3", 0.75], ["Se", "6g", 0.5, 0, 0], ["Se", "6h", 0.1259, 0.2518, 0.25]]}}, "structure": {"cell": {"a": 9.814, "c": 7.114}, "sites": [["La", "2b", "1/3", "2/3", 0], ["La", "6c", 0.1999, 0.8001, 0.4524], ["Mn", "2a", 0, 0, 0.2789], ["O", "2b", "1/3", "2/3", 0.3362], ["Se", "6c", 0.1247, 0.8753, 0.0552], ["Se", "6c", 0.47, 0.53, 0.7373]], "relaxed_in": "r²SCAN", "starting_structure": "a measured one from the Crystallography Open Database"}, "ground_state": {"method": "r²SCAN", "program": "dft", "energy_above_hull_meV_per_atom": 5, "magnetic_order": "antiferromagnetic"}, "notes_on_the_results": {"notes": ["The polarisation is given as this route's and not as the crystal's, since the route carries so little charge for its barrier that a field is unlikely to drive it.", "The path has a gap at every point that was calculated.", "The search went on to far references, which take a large shear, or a shift of over 1.2 Å for some atom or 0.56 Å as a root mean square. Their paths' values are printed only for comparison, since a real crystal may well not switch by so long a route.", "A far one, in space group P6_3/mmc, lies 201 meV per atom above the crystal. Its unrelaxed path's barrier is 201 meV per atom, and it carries 34.6 μC/cm².", "A far one, in space group C2/c, lies 311 meV per atom above the crystal. Its unrelaxed path's barrier is 436 meV per atom, and it carries 34.6 μC/cm².", "The remaining notes are on the crystal's structure and ground state.", "Without a U, the gap in r²SCAN of a compound with moments on an open d shell can be several times too narrow."]}, "run_times": {"this_property": ["r²SCAN relaxation, 6 runs (24 atoms, spin-polarised): from 14 s (36 k-points, 2 steps) to 1.8 min (16 k-points, 15 steps) on 16 vCPUs (AMD EPYC), summing to 4.8 min.", "r²SCAN single point, 3 runs (24 atoms, spin-polarised): from 36 s (80 k-points) to 63 s (48 k-points) on 16 vCPUs (AMD EPYC), summing to 2.3 min.", "r²SCAN single point with band energies, 7 runs (24 atoms, spin-polarised): from 28 s (96 k-points, bands at 8 k-points) to 1.9 min (48 k-points, bands at 57 k-points) on 16 vCPUs (AMD EPYC), summing to 8.3 min.", "r²SCAN single point with Berry-phase polarisation, 35 runs (24 atoms, 36 k-points, spin-polarised): 2.3 to 12 min each on 16 vCPUs (AMD EPYC), summing to 3.3 h.", "r²SCAN single point with Berry-phase polarisation (24 atoms, 36 k-points, spin-polarised): 9.7 min on 4 vCPUs (AMD EPYC).", "The learned potential PET-OMat, screening of polarisation-switching paths (24 atoms, 6 paths): 41 s on 4 vCPUs (AMD EPYC).", "Together these used 58 vCPU-hours."]}}